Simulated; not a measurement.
{"subject": "Segregation of Co in place of Sc to the coincidence interface of Al3Sc(111) with two sheets of graphene", "series": ["Guests in place of Sc at the coincidence interface of Al3Sc(111) with two sheets of graphene, in which the guest changes", "Co in place of Sc at the interfaces of Al3Sc (L12), in which the other material or the faces that meet changes"], "method": "Plane-wave PAW r²SCAN+rVV10, at a cutoff of 510 eV, with no spin–orbit coupling, zero-point energy or entropy. The periodic cell has 136 sites and one guest for every 0.87 nm² of the interface, 10.0 Å from its images. Its size is fixed, and its second interface, whose atoms are held, is 15.6 Å away across the Al3Sc. The learned potential PET-OMAT proposed forms at the interface from 45 starts. r²SCAN+rVV10 relaxed 7 of those forms, mostly the likeliest to be lowest. The perfect crystal, in a cell of 108 sites, was searched likewise. Throughout, the perfect crystal included, the guest replaces one Sc atom. It may prefer another sort of site, which isn't compared here. A guest beside a vacancy wasn't tried, and a large one may lie lower there. Nor was it tried on the sites of the C or inside that, where it may lie lower. Relaxations ran to 0.015 eV/Å, looser than the program's default, on 4 k-points with a Gaussian smearing of 0.25 eV. Each energy is a single point on 28 k-points, at a smearing of 0.15 eV, with a search for lower electronic states, extrapolated to no smearing. In those the program solves a few k-points and interpolates to the rest, which isn't its default, and the search's trials take a coarser mesh. The other cells' meshes are about as dense. The other methods are such single points on r²SCAN+rVV10's lowest structures, scaled to their own volume of Al3Sc: rev-vdW-DF2 (390 eV, lengths × 1.0035) and RPBE+D4 (390 eV, lengths × 0.9961). Neighbours are an element's atoms up to 1.25 times as far as its nearest. A segregation energy is a form's energy less that of the guest's lowest form in the perfect crystal, so a negative one means that the interface binds it. Whether the guest would dissolve or precipitate isn't tested.", "known_errors": "In our tests on 6 cases at interfaces, twice the area moved the lowest segregation energy by 0.04 eV on average (8% of the mean size, and at most 0.11 eV), and the change in the work of separation by 0.07 eV on average (8% of the mean size, and at most 0.18 eV). Harder searches on other potentials found a form over 0.05 eV lower, in the bulk or at the interface, in none of 20 random cases, and on the faces in 4 of 20. None of those tests had a compound wire or SiO2. ", "lab_check": "Too few measurements could be compared to pass or fail our segregation energies at interfaces. Against the only one, a loosely measured enthalpy at Al's interface with Al₂O₃, r²SCAN bound the guest too weakly, by 57% of the measured size.", "clean_interface": {"method": "r²SCAN+rVV10", "surface_cells_of_wire_and_partner": [3, 16], "angle_between_their_shortest_lattice_vectors_deg": 30.0, "wire_strain_percent": 0, "partner_principal_strains_percent": [1.8, 1.8], "wire_thickness_A": 15.6, "partner_thickness_A": 7.0, "wire_atoms_in_a_full_layer": 12, "wire_atoms_added_at_the_interface": 0, "wires_outer_layers": [{"atoms": 12, "spacing_from_the_partners_first_layer_A": 3.65}], "pairs_across_the_interface": {"Al-C": {"shortest_A": 3.61}, "Sc-C": {"shortest_A": 3.73}}, "work_of_separation_J_m2": 0.34, "work_of_parting_one_layer_within_the_wire_J_m2": 2.62, "found_by": "learned potentials' searches over translations and the number of the wire's formula units, with the lowest forms relaxed in r²SCAN+rVV10. The orientation and termination were chosen, and the interface was kept sharp."}, "in_the_perfect_crystal": [{"form": "in place of Sc", "r²SCAN+rVV10": {"site_without_the_guest": {"neighbours": "12 Al at a mean 2.89 Å", "Voronoi_volume_A3": 17.0}, "guest_off_that_site_A": 0.69, "guest_to_neighbours_A": {"Al": [2.42, 2.42, 2.43, 2.43, 2.81, 2.82, 2.84, 2.84]}, "guest_Voronoi_volume_A3": 15.2, "largest_move_of_the_host_A": 0.15, "guest_Bader_charge_e": -2.27, "guest_Hirshfeld_moment_muB": 0.62}, "rev-vdW-DF2": {"guest_Hirshfeld_moment_muB": 0.0}, "RPBE+D4": {"guest_Hirshfeld_moment_muB": 0.0}}], "at_the_interface": [{"form": "in place of Sc, 1.9 Å from the plane", "such_places_per_nm2": 1.16, "r²SCAN+rVV10": {"site_without_the_guest": {"neighbours": "9 Al at a mean 2.88 Å and 10 C at a mean 4.28 Å", "Voronoi_volume_A3": 20.9}, "guest_off_that_site_A": 0.46, "guest_to_neighbours_A": {"Al": [2.48, 2.48, 2.48, 2.84, 2.85, 2.86, 2.86, 2.87, 2.87]}, "guest_Voronoi_volume_A3": 18.4, "largest_move_of_the_host_A": 0.13, "guest_Bader_charge_e": -1.39, "guest_Hirshfeld_moment_muB": 1.32, "segregation_energy_eV": -0.77}, "rev-vdW-DF2": {"guest_Hirshfeld_moment_muB": 0.0}, "RPBE+D4": {"guest_Hirshfeld_moment_muB": 0.27}}, {"form": "in place of Sc, 1.9 Å from the plane", "such_places_per_nm2": 1.16, "r²SCAN+rVV10": {"site_without_the_guest": {"neighbours": "9 Al at a mean 2.88 Å and 10 C at a mean 4.28 Å", "Voronoi_volume_A3": 20.9}, "guest_off_that_site_A": 0.46, "guest_to_neighbours_A": {"Al": [2.48, 2.48, 2.48, 2.85, 2.85, 2.85, 2.86, 2.86, 2.87]}, "guest_Voronoi_volume_A3": 18.4, "largest_move_of_the_host_A": 0.18, "guest_Bader_charge_e": -1.39, "guest_Hirshfeld_moment_muB": 1.32, "segregation_energy_eV": -0.76}}, {"form": "in place of Sc, 1.9 Å from the plane (the roomiest site)", "such_places_per_nm2": 1.16, "r²SCAN+rVV10": {"site_without_the_guest": {"neighbours": "9 Al at a mean 2.88 Å", "Voronoi_volume_A3": 20.9}, "guest_off_that_site_A": 0.47, "guest_to_neighbours_A": {"Al": [2.48, 2.48, 2.48, 2.84, 2.85, 2.86, 2.86, 2.87, 2.87]}, "guest_Voronoi_volume_A3": 18.5, "largest_move_of_the_host_A": 0.28, "guest_Bader_charge_e": -1.38, "guest_Hirshfeld_moment_muB": 1.33, "segregation_energy_eV": -0.73}}, {"form": "in place of Sc, 4.3 Å from the plane (the tightest site)", "such_places_per_nm2": 3.47, "r²SCAN+rVV10": {"site_without_the_guest": {"neighbours": "12 Al at a mean 2.92 Å", "Voronoi_volume_A3": 17.5}, "guest_off_that_site_A": 0.36, "guest_to_neighbours_A": {"Al": [2.53, 2.54, 2.54, 2.8, 2.81, 2.82, 2.82, 2.83, 2.83, 3.13, 3.15, 3.16]}, "guest_Voronoi_volume_A3": 15.6, "largest_move_of_the_host_A": 0.19, "guest_Bader_charge_e": -1.26, "guest_Hirshfeld_moment_muB": 1.24, "segregation_energy_eV": -0.54}}], "lowest_form": {"segregation_energy_eV": {"r²SCAN+rVV10": -0.77, "rev-vdW-DF2": -0.49, "RPBE+D4": -0.47}, "agreement": "The methods agree on the sign. In r²SCAN+rVV10, rev-vdW-DF2 and RPBE+D4 the interface binds the guest. They span 0.30 eV, or 39% of the largest."}, "structure": {"about": "The lowest form at the interface, relaxed in r²SCAN+rVV10, in Å, from the guest outwards. The interface is normal to z.", "cell": [[8.655, 4.997, 0.0], [-8.655, 4.997, 0.0], [0.0, 0.0, 22.606]], "atoms": "Co 0.00 0.00 0.00; Al -1.44 -0.82 -1.85; Al 1.44 -0.82 -1.85; Al 0.00 1.67 -1.84; Al 1.42 -2.40 0.53; Al -1.43 -2.40 0.54; Al -2.81 -0.01 0.53; Al 2.81 -0.01 0.54; Al 1.38 2.46 0.53; Al -1.38 2.46 0.54; Sc 0.00 -3.35 -1.91; Sc -2.91 1.69 -1.91; Sc 2.91 1.69 -1.91; C 0.09 0.09 4.19; C -1.35 0.08 4.19; C 0.82 -1.16 4.19; C 0.82 1.33 4.19; Al 0.00 -1.66 -4.24; Al -1.44 0.84 -4.24; Al 1.45 0.84 -4.24; Al -2.87 -3.28 -1.84; Al 2.87 -3.29 -1.84; Al 4.29 -0.83 -1.84; Al -4.29 -0.83 -1.84; Al 1.42 4.15 -1.84; Al -1.42 4.15 -1.84; C -2.07 -1.16 4.20; C 0.09 -2.41 4.19; C -2.07 1.33 4.19; C 2.26 -1.16 4.19; C 0.09 2.58 4.19; C 2.26 1.33 4.19; Al 4.28 -2.45 0.60; Al -4.28 -2.45 0.60; Al 0.00 4.96 0.59; C -1.35 -2.41 4.20; C -1.35 2.58 4.20; C 2.98 0.08 4.20; Sc -2.88 -1.66 -4.23; Sc 2.88 -1.66 -4.23; Sc 0.00 3.33 -4.23; C -3.51 -1.16 4.20; C 0.82 -3.66 4.20; C -3.51 1.33 4.19; C 2.98 -2.41 4.20; C 0.82 3.83 4.20; C 2.98 2.58 4.19; Sc 5.77 0.02 0.45; Sc -5.77 0.02 0.45; C -2.07 -3.66 4.21; C -4.23 0.09 4.19; C 2.26 -3.66 4.19; C 4.42 0.09 4.20; Al -1.44 -4.16 -4.24; Al 1.45 -4.16 -4.25; Al -4.33 0.84 -4.25; Al 4.33 0.84 -4.24; C -4.23 -2.41 4.20; C 0.09 -4.91 4.20; C 4.42 -2.41 4.20; Sc 0.00 0.00 -6.60; C 5.14 -1.16 4.20; C 5.14 1.33 4.21; C -5.68 0.08 4.18; Al -2.88 0.00 -6.60; Al 1.45 -2.50 -6.60; Al -1.44 2.50 -6.60; Al -1.44 -2.50 -6.61; Al 2.89 0.00 -6.60; Al 1.44 2.50 -6.60; Al -5.77 -1.66 -4.24; Al 5.77 -1.66 -4.24; C 0.01 -0.01 7.56; C -0.71 1.24 7.56; C -0.71 -1.26 7.56; C 1.45 -0.01 7.56; C -6.40 -1.17 4.19; C 6.59 -1.16 4.21; C -2.16 1.24 7.56; C 2.17 1.24 7.56; C 0.01 -2.51 7.56; C 0.01 2.49 7.56; C -2.16 -1.26 7.56; C 2.17 -1.26 7.56; C -2.88 -0.01 7.55; C 1.45 2.49 7.55; C 1.45 -2.51 7.55; Al -4.32 -2.49 -6.60; Al 4.33 -2.50 -6.60; C 7.31 0.09 4.21; C -2.88 2.49 7.56; C -0.71 3.74 7.56; C 3.61 1.24 7.56; C -0.71 -3.76 7.56; C -2.88 -2.51 7.56; C 3.61 -1.26 7.56; C -4.32 -0.01 7.54; C 2.17 3.74 7.54; C -2.16 3.74 7.56; C 4.34 -0.01 7.56; Sc -5.77 0.00 -6.61; Sc 5.77 0.00 -6.61; C -4.32 2.49 7.55; C 0.01 4.99 7.55; C 4.33 2.49 7.55; Al 0.01 1.63 -9.00; Al -1.42 -0.82 -9.00; Al 1.43 -0.82 -9.00; C -5.04 1.24 7.54; C -5.04 -1.26 7.54; C 5.78 -0.01 7.56; Sc -2.88 1.66 -8.94; Sc 0.01 -3.33 -8.94; Sc 2.89 1.66 -8.94; C -6.48 1.24 7.54; Al -4.34 -0.82 -9.00; Al 4.35 -0.82 -9.00; C 6.50 1.24 7.56; C -7.21 -0.01 7.54; Al -5.77 1.64 -9.00; Al 5.78 1.63 -9.00; Al -8.65 0.00 -6.60; Al -1.41 0.81 11.16; Al 1.43 0.81 11.16; Al 0.00 -1.65 11.16; Al -7.19 -0.82 -9.00; Al 7.20 -0.82 -9.00; Sc 0.01 3.32 -11.30; Sc -2.88 -1.68 -11.30; Sc 2.89 -1.68 -11.30; Al 4.36 0.81 11.16; Al -4.35 0.81 11.17; Al -5.76 -1.64 11.17; Al 5.78 -1.65 11.16; Al -7.18 0.81 11.17; Al 7.19 0.81 11.16"}, "run_times": ["r²SCAN+rVV10 stresses of the perfect crystal, for its lattice, in the DFT code (4 atoms): 7 s on 16 vCPUs (AMD EPYC).", "relaxations with the learned potential PET-OMAT, which propose the guest's sites, 2 runs (108 to 136 atoms): 47 to 185 s each on 16 vCPUs (AMD EPYC, Intel Xeon).", "r²SCAN+rVV10 relaxation, 11 runs (108 to 136 atoms): 94 to 2,500 s each on 8 vCPUs (AMD EPYC, Intel Xeon, Intel Xeon 6975P-C).", "r²SCAN+rVV10 single point, with a search for lower electronic states, in the DFT code (108 atoms): 267 s on 8 vCPUs (AMD EPYC).", "r²SCAN+rVV10 single point, with a search for lower electronic states, in the DFT code, 2 runs (108 to 136 atoms): 247 to 331 s each on 16 vCPUs (Intel Xeon).", "rev-vdW-DF2 stresses of the perfect crystal, for its lattice, in the DFT code (4 atoms): 7 s on 16 vCPUs (AMD EPYC).", "rev-vdW-DF2 single point, with a search for lower electronic states, in the DFT code, 2 runs (108 to 136 atoms): 103 to 262 s each on 16 vCPUs (Intel Xeon).", "rev-vdW-DF2 single point, with a search for lower electronic states, in the DFT code (108 atoms): 120 s on 8 vCPUs (AMD EPYC).", "RPBE+D4 stresses of the perfect crystal, for its lattice, in the DFT code (4 atoms): 8 s on 16 vCPUs (AMD EPYC).", "RPBE+D4 single point, with a search for lower electronic states, in the DFT code, 2 runs (108 to 136 atoms): 103 to 293 s each on 16 vCPUs (Intel Xeon).", "RPBE+D4 single point, with a search for lower electronic states, in the DFT code (108 atoms): 101 s on 8 vCPUs (Intel Xeon).", "r²SCAN+rVV10 single point, with a search for lower electronic states, in the DFT code, 4 runs (136 atoms): 22 to 29 s each on one H100.", "rev-vdW-DF2 single point, with a search for lower electronic states, in the DFT code (136 atoms): 22 s on one H100.", "RPBE+D4 single point, with a search for lower electronic states, in the DFT code (136 atoms): 22 s on one H100."]}